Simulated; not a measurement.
{"property": "capture of carriers at a defect's level", "host": "α-quartz SiO₂", "formula": "SiO2", "space_group": "P3_221", "defect": "a vacancy of Si", "symbol": "v_Si", "level": "(-1/-2)", "method": "Every value is calculated by DFT, and not measured, in our plane-wave PAW DFT code. Each is under its method's name: the screened hybrid HSE06; DD-r²SCAN, which is r²SCAN with a share of 1/ε∞ = 0.417 of unscreened exact exchange; the middle-range hybrid HISS; or plain r²SCAN, whose gap is too narrow. The cell has 144 sites, on r²SCAN's lattice, with one mean-value k-point and smooth cutoffs centred on 510 eV (HSE06 and HISS) and 540 eV (DD-r²SCAN and r²SCAN). Each charge's start came from a search of many sites, shapes and spins in r²SCAN and HSE06, on an earlier build. HSE06 relaxed those starts. To find two states that a downhill path joins, one charge's structure is then given the other charge and relaxed. Each method relaxed both states at those spins, and followed each along the line through the minima, with closed shells kept unpolarised. Lower electronic states were searched for at both minima's structures, and not at the other points. The points take a looser SCF tolerance than the default, which moved a test's energy by under 0.2 meV. Where the carrier leaves its orbital on the defect, the difference of the two curves is extended as a straight line. Levels have Kumagai and Oba's correction (Phys. Rev. B 89, 195205), and count from that method's own band edges. The ions beyond the cell are added, as a second vibration that a point charge displaces, to the relaxation energies, Huang–Rhys factors, light, barriers and cross-sections. Cross-sections follow Alkauskas, Yan and Van de Walle (Phys. Rev. B 90, 075202), on each method's anharmonic curves. All take HSE06's electron–phonon coupling with the bands within 26 meV of the edge, uncorrected for the cell's charge, and a point charge's Sommerfeld factor at HSE06's harmonic mean mass. That analysis is by our own code. There is no spin–orbit coupling, dispersion term, vibrational entropy or narrowing of the gap by vibrations.", "lab_check": {"result": "This kind missed most of the marks that were set before it was compared with measurements. Only its levels passed. The figures are HSE06's, mostly for Si, Ge and GaN, and no gate oxide or silicon nitride was checked.", "levels": "Passed in HSE06 and DD-r²SCAN, and missed in the other two. 55 of 57 were found, and missed by 0.13 eV on average (10% of the gap), and by up to 0.67. DD-r²SCAN's missed by 0.13, HISS's by 0.18 and r²SCAN's by 0.28. Differences within a host missed by 0.14 eV, which is 90% of their mean size, though those over 0.2 eV had the right sign in 93% of pairs. The only three in oxides (Ga₂O₃ and ZnO) were all about 0.4 eV too shallow (34 to 71% of their depth). HSE06's gaps of GaN and AlN are 8% too narrow, and the other hybrids' 5 to 16% too wide. Oxides' gaps may be further off.", "relaxation_energies": "Missed. 20 were too large by 0.17 eV on average (53% of the measured mean), as an offset and not a factor, and the other hybrids' were larger still. In GaN about 0.07 eV of that comes from how the measured ones are defined. Changes within a host were good to 28%, and those over 0.1 eV had the right sign in 96% of pairs. Ten phonon energies were 37% too low, largely as they leave out the ions beyond the cell.", "light": "Missed. All 16 energies were too low, by 0.45 eV on average (17%; DD-r²SCAN's missed by 12% and HISS's by 11%) and by up to 1.3 in ZnO, though changes over 0.2 eV within a host all had the right sign. Ten widths in GaN were within 11% on average, but their order was unreliable.", "cross_sections": "Missed badly. 30 of 44 got a value. The 16 that release under three times their relaxation energy were off by a median factor of 10, and by up to 10⁵. The other 14 were off by a median factor of about 6,000, and by up to 10¹⁰ or more, nearly all too low, as were all 7 at attractive centres.", "barriers": "Missed. The cross-sections' own had a value for only 11, which missed by 0.02 eV on average, or as much as their size. Of the 16 classical barriers on the curves, 8 were under 0.1 eV, and the rest were 0.12 to 2.3 eV. So a high barrier or a small cross-section here doesn't show that the real capture is slow."}, "known_error": "A random sample, of 69 levels of 25 defects, was repeated in HSE06 in a cell about twice as large, at one k-point. In gaps over 2 eV the levels moved by 0.3% of the gap on average, the relaxation energies by 1.5% of their mean and the barriers by 5% of theirs. In narrower gaps those were 1.3%, 7% and 27%, the last mostly in a few cases. Cross-sections typically moved under twofold, but at worst by over 10⁵ (in Ge). By the later, fuller set of those repeats, about one in nine distances between the minima, and one in seven Huang–Rhys factors, moved by 10% or more. Searching 26 crossings in all coordinates changed their barriers by about 20% of their mean, and lowered 5 by over 0.1 eV. In a small cell, VASP's HSE06 repeated 172 sums of the two relaxation energies to 0.3% of their mean in the wider gaps, and to 0.5% in the narrower. In one more it ended in another electronic state, and was 55% higher. A barrier that rests on an extended curve is rough. Searching 61 defects again, with three times the random moves, found a lower state at 7 of their 183 stable charges (4%).", "definitions": "Q is the mass-weighted distance along the straight line from the higher charge's minimum (x = 0) to the lower's (x = 1). A charge's relaxation energy is its energy at the other's structure above its own minimum. Its phonon energy is from the cell's curvature along Q about that minimum, and its Huang–Rhys factor counts the phonons in its relaxation. A barrier on the curves is the least classical energy at which the two states meet, with the carrier at its band's edge. Tunnelling or a crossing off the line can make a real activation energy far lower, and a repulsive centre's field adds to it. Marcus's is (released − λ)²/4λ, for the mean relaxation energy λ, where the two are within twofold. A capture is inverted if it releases more than the final charge's relaxation energy. Light's energies are vertical ones, between the level and that band's edge. They're given where they lie in the gap and both charges keep the carrier on the defect, and don't show that it glows. A width is at half height, for a Gaussian. It takes one vibration along the line for all those in the cell, and so is narrower than they would give wherever soft and stiff ones both take part. A cross-section is for direct capture by many phonons alone, into one final structure, and is the coefficient over √(3kT/m), with the density-of-states mass. It leaves out capture through excited or hydrogen-like states, other vibrations, Auger capture and light, so a real one can be far larger. The carrier is taken to be in its band, though many oxides trap holes by themselves. A host's atom between the sites, with an empty site beside it, has sometimes just swung aside by about 1 Å, with its bonds whole. A small v is a vacancy.", "notes_with_values_in_HSE06_unless_they_name_another_method": ["Some of these results are doubtful; see the notes after them."], "band_gap_eV": {"HSE06": 7.82, "DD-r²SCAN": 10.58, "HISS": 8.97, "r²SCAN": 6.61}, "level_above_valence_band_eV": {"HSE06": 4.29, "DD-r²SCAN": 6.32, "HISS": 5.07, "r²SCAN": 3.45}, "distance_between_the_minima_u½Å": {"HSE06": 4.78, "DD-r²SCAN": 10.62, "HISS": 5.13, "r²SCAN": 3.71}, "longest_move_of_an_atom_Å": {"HSE06": 0.6, "DD-r²SCAN": 1.15, "HISS": 0.68, "r²SCAN": 0.49}, "part_of_each_relaxation_energy_from_ions_beyond_the_cell_eV": 0.33, "states": [{"charge": -1, "net_spin_μB": 1, "structure_in_HSE06": "One O lies between the sites, with 1 O at 1.43 Å and 1 Si at 1.74 Å. One O lies between the sites, with 2 Si at 1.59 to 1.78 Å. A 2-fold site of O is empty, 3.15 Å from the O and 1.39 Å from the O. A 4-fold site of Si is empty, 1.69 Å from the O and 1.60 Å from the O. A 2-fold site of O is empty, 1.58 Å from the O and 1.69 Å from the O. Those two atoms are 2.50 Å apart.", "relaxation_energy_eV": {"HSE06": 1.28, "DD-r²SCAN": 1.52, "HISS": 1.47, "r²SCAN": 1.07}, "phonon_energy_meV": {"HSE06": 23, "DD-r²SCAN": 23, "HISS": 22, "r²SCAN": 23}, "Huang_Rhys_factor": {"HSE06": 45.0, "DD-r²SCAN": 55.0, "HISS": 55.0, "r²SCAN": 35.0}}, {"charge": -2, "net_spin_μB": 0, "structure_in_HSE06": "One O lies between the sites, with 2 Si at 1.59 to 1.79 Å. A 2-fold site of O is empty, 3.18 Å from the O and 1.36 Å from the O. A 4-fold site of Si is empty, 1.75 Å from the O and 1.55 Å from the O. A 2-fold site of O is empty, 1.64 Å from the O and 1.66 Å from the O. Those two atoms are 2.50 Å apart.", "relaxation_energy_eV": {"HSE06": 1.51, "DD-r²SCAN": 1.43, "HISS": 1.54, "r²SCAN": 1.22}, "phonon_energy_meV": {"HSE06": 23, "DD-r²SCAN": 23, "HISS": 21, "r²SCAN": 24}, "Huang_Rhys_factor": {"HSE06": 55.0, "DD-r²SCAN": 51.0, "HISS": 60.0, "r²SCAN": 39.0}}], "electron_capture": {"reaction": "v_Si(-1) + e⁻ → v_Si(-2)", "centre": "repulsive", "energy_released_eV": {"HSE06": 3.53, "DD-r²SCAN": 4.26, "HISS": 3.9, "r²SCAN": 3.15}, "barrier_on_the_curves_eV": {"DD-r²SCAN": "over 2.5"}, "Marcus's_barrier_eV": {"HSE06": 0.81, "DD-r²SCAN": 1.31, "HISS": 0.95, "r²SCAN": 0.88}, "emitted_light_eV": {"HSE06": 2.01, "DD-r²SCAN": 2.83, "HISS": 2.36, "r²SCAN": 1.93}, "its_width_at_0_K_eV": {"HSE06": 0.59, "DD-r²SCAN": 0.5, "HISS": 0.59, "r²SCAN": 0.59}, "absorbed_light_that_frees_the_carrier_eV": {"HSE06": 4.81, "DD-r²SCAN": 5.78, "HISS": 5.37, "r²SCAN": 4.22}, "doubts_on_the_cross_section": "A point charge overstates the repulsion of so heavy or weakly screened a carrier.", "direct_multiphonon_cross_section_at_300_K_cm²": {"HSE06": "under 1e-24", "HISS": "under 1e-24"}, "in_HSE06": {"coupling_eV_per_u½Å": 0.021, "coupling_taken_at": "v_Si(-1)", "Sommerfeld_factor_at_300_K": 3.5e-05}}, "hole_capture": {"reaction": "v_Si(-2) + h⁺ → v_Si(-1)", "centre": "attractive", "energy_released_eV": {"HSE06": 4.29, "DD-r²SCAN": 6.32, "HISS": 5.07, "r²SCAN": 3.45}, "barrier_rests_on_an_extended_curve_in": "DD-r²SCAN, HISS and r²SCAN", "barrier_on_the_curves_eV": {"HSE06": "not found, as too few points count", "DD-r²SCAN": "over 2.5", "HISS": "over 2.5"}, "Marcus's_barrier_eV": {"HSE06": 1.5, "DD-r²SCAN": "over 2.5", "HISS": 2.11, "r²SCAN": 1.17}, "emitted_light_eV": {"HSE06": 3.01, "DD-r²SCAN": 4.8, "HISS": 3.61, "r²SCAN": 2.39}, "its_width_at_0_K_eV": {"HSE06": 0.54, "DD-r²SCAN": 0.49, "HISS": 0.56, "r²SCAN": 0.54}, "absorbed_light_that_frees_the_carrier_eV": {"HSE06": 5.81, "DD-r²SCAN": 7.75, "HISS": 6.62, "r²SCAN": 4.68}, "no_cross_section": "No usable electron–phonon coupling was obtained."}, "agreement_between_methods": {"the_level_lies": {"in the gap's upper half": "HSE06, DD-r²SCAN, HISS and r²SCAN"}, "the_lower_barrier_on_the_curves_is": {"neither, within 0.05 eV or both too high": "DD-r²SCAN", "the electron's": "HISS and r²SCAN"}, "the_electron's_capture_is": {"inverted": "HSE06, DD-r²SCAN, HISS and r²SCAN"}, "the_hole's_capture_is": {"inverted": "HSE06, DD-r²SCAN, HISS and r²SCAN"}, "range_of_λ_among_the_hybrids_as_percent_of_its_mean": 7}, "atoms_in_HSE06": {"orbital_that_takes_the_carrier": "By Löwdin's projections at x = 0.5 and one k-point, which can make like atoms differ, it has 77% on O4 (mostly p) and 6% on O3 (mostly p), and 1% on the half of the atoms that is furthest from the defect.", "bonds_and_near_distances_that_change_most_Å_from_-1_to_-2": ["O4–O3 2.627 → 2.987", "O1–O4 2.999 → 3.241", "Si3–O4 1.642 → 1.528", "O2–O4 2.924 → 2.832", "Si3–O7 1.609 → 1.671", "O6–Si3 1.608 → 1.668", "Si3–O8 1.610 → 1.665", "O8–Si5 1.607 → 1.580", "Si4–O6 1.614 → 1.589"], "columns": "atom | place at x = 0, in Å from the defect's middle | move to x = 1, in Å | moments at x = 0 and 1, in μB | Bader charges likewise", "nearest_atoms": ["O1 | 0.51 -0.81 -0.40 | -0.02 0.05 -0.02 | 0.00 0.00 | -1.65 -1.64", "O2 | -0.32 0.63 1.47 | -0.02 -0.07 0.07 | 0.01 0.00 | -0.75 -0.76", "Si1 | 1.20 -0.13 1.09 | -0.02 0.01 0.00 | 0.00 0.00 | 3.33 3.33", "O3 | -1.48 0.05 0.85 | 0.07 -0.40 0.38 | 0.04 0.00 | -0.88 -0.91", "Si2 | 0.72 -1.78 -1.65 | -0.01 0.03 0.00 | 0.00 0.00 | 3.33 3.33", "O4 | -1.01 1.65 -1.18 | -0.34 0.24 0.44 | 0.84 0.00 | -0.88 -1.61", "O5 | 2.73 -0.17 0.41 | -0.02 0.01 -0.01 | 0.00 0.00 | -1.67 -1.67", "Si3 | -2.12 2.37 -2.16 | 0.03 0.05 0.19 | 0.04 0.00 | 3.33 3.29", "O6 | -3.08 1.31 -2.90 | 0.03 0.07 0.05 | 0.01 0.00 | -1.67 -1.68", "Si4 | -3.12 0.04 -3.89 | 0.03 0.09 0.07 | 0.00 0.00 | 3.35 3.35", "O7 | -3.10 3.37 -1.37 | -0.06 0.27 -0.21 | 0.00 0.00 | -1.68 -1.68", "O8 | -1.15 3.14 -3.18 | 0.02 -0.05 0.03 | 0.04 0.00 | -1.66 -1.68", "Si5 | -0.53 4.45 -3.87 | -0.02 -0.05 0.06 | 0.00 0.00 | 3.35 3.35"]}, "curves_in_HSE06": {"columns": "x | Q in u½Å | the cell's energy in eV above its own minimum, of v_Si(-1) | of v_Si(-2). Brackets mark a point that the curve leaves out, as one charge's electrons are changing their state there or before it, and a dash one that wasn't obtained.", "points": ["-1.17 | -5.57 | 2.606 | 5.886", "-0.88 | -4.21 | 1.416 | 4.338", "-0.61 | -2.90 | 0.627 | 3.098", "-0.33 | -1.59 | 0.174 | 2.103", "0.00 | 0.00 | 0.000 | 1.182", "0.17 | 0.80 | 0.037 | 0.828", "0.33 | 1.59 | 0.136 | 0.539", "0.50 | 2.39 | 0.286 | 0.311", "0.67 | 3.18 | 0.475 | 0.143", "0.83 | 3.98 | 0.696 | 0.037", "1.00 | 4.78 | 0.952 | 0.000", "1.33 | 6.35 | (1.564) | 0.166", "1.61 | 7.71 | – | 0.634", "1.88 | 9.00 | – | 1.428", "2.15 | 10.29 | – | 2.622"]}, "host_crystal": {"primitive_cell_Å": ["4.9192 0.0000 0.0000", "-2.4596 4.2602 0.0000", "0.0000 0.0000 5.4160"], "supercell_matrix": [[-2, 1, 0], [-2, -3, 0], [2, 1, 2]], "nearest_image_Å": 13, "means_over_directions_in_r²SCAN": {"optical_permittivity": 2.4, "static_permittivity": 4.5, "mean_longitudinal_optical_phonon_meV": 124}, "masses_of_one_band_and_valley_in_HSE06": {"electron": {"density_of_states": 0.49, "harmonic_mean": 0.49}, "hole": {"density_of_states": 4.2, "harmonic_mean": 3.0}}}, "notes_on_the_results": {"notes_with_values_in_HSE06_unless_they_name_another_method": ["v_Si(-1) is never the lowest charge (a negative U), by at least 0.08 eV: 0 and -2 are equal at 4.26 eV from the valence band's edge.", "This v_Si(-2) lies 0.11 eV above the lowest that was found at that charge, and so is metastable. The level between the two charges' lowest states is at 4.19 eV from the valence band's edge.", "In HSE06, DD-r²SCAN and HISS an atom moves by over 0.6 Å, so one straight vibration describes the change only roughly.", "In DD-r²SCAN and r²SCAN an atom ended over 0.25 Å from its start, so the values are for another structure than HSE06's.", "A level that involves a strongly relaxed state can depend on the cell. "]}, "run_times": ["HSE06 relaxation and search for lower electronic states in our DFT code, 4 runs (143 atoms): 20 to 39 s each on one H200.", "HSE06 in our DFT code: both charges' relaxations, the points of both curves, and the searches for lower electronic states (143 atoms): 140 s on one H200.", "HSE06 relaxation of the perfect supercell, and band edges in the primitive cell, in our DFT code (144 atoms): 15 s on one H200.", "HSE06 electron–phonon couplings with the band edges in our DFT code (143 atoms): 76 s on one H200.", "DD-r²SCAN in our DFT code: both charges' relaxations, the points of both curves, and the searches for lower electronic states (143 atoms): 324 s on one H200.", "DD-r²SCAN relaxation of the perfect supercell, and band edges in the primitive cell, in our DFT code (144 atoms): 14 s on one H200.", "HISS in our DFT code: both charges' relaxations, the points of both curves, and the searches for lower electronic states (143 atoms): 205 s on one H200.", "HISS relaxation of the perfect supercell, and band edges in the primitive cell, in our DFT code (144 atoms): 24 s on one H200.", "r²SCAN in our DFT code: both charges' relaxations, the points of both curves, and the searches for lower electronic states (143 atoms): 327 s on 32 vCPUs (AMD EPYC).", "r²SCAN relaxation of the perfect supercell, and band edges in the primitive cell, in our DFT code (144 atoms): 10 s on 32 vCPUs (AMD EPYC)."]}